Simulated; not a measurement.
{"formula": "BiPd2F11", "space_group": "I4/mcm", "property": "elastic stiffness", "method": {"name": "r²SCAN, from the stresses under strains of about 1% with the atoms relaxed, at 0 K", "program": "dft", "known_error": "In our tests of r²SCAN on semiconductors and insulators without moments, the bulk modulus was typically 6% from the measured one (167 crystals), and the shear modulus 4%, mostly too high (57)."}, "notes": ["The constants are the independent ones, in Voigt's notation, with x along a and y in the plane of a and b.", "The first three moduli are a polycrystal's, as Hill's means of Reuss's and Voigt's bounds, and they give the sound speeds and the Debye temperature. The hydrostatic bulk modulus is a single crystal's, in the limit of zero pressure. The minimum conductivity is Cahill's estimate of what vibrations alone would carry in the same solid fully disordered, at high temperature, and isn't the crystal's.", "An elastically stable crystal can still have unstable vibrations.", "The values leave out spin–orbit coupling.", "The remaining notes are on the crystal's structure and ground state.", "In our tests on compounds of Rh, Ir, Pd, Pt or Au with oxygen or a halogen, the gap in r²SCAN was typically 30 to 50% narrower than HSE06's, which may itself be too wide."], "values": {"bulk_modulus_GPa": 85.6, "shear_modulus_GPa": 38.6, "young_modulus_GPa": 101, "poisson_ratio": 0.3, "elastically_stable": true, "elastic_constants_GPa": {"C11": 126, "C12": 81.9, "C13": 60.5, "C33": 117, "C44": 45.1, "C66": 58.1}, "density_g_per_cm3": 5.3, "hydrostatic_bulk_modulus_GPa": 85.1, "bulk_modulus_bounds_GPa": [85.1, 86.1], "shear_modulus_bounds_GPa": [36.4, 40.7], "universal_anisotropy_index": 0.61, "bulk_over_shear_modulus": 2.22, "young_moduli_along_x_y_z_GPa": [67.7, 67.7, 81.8], "linear_compressibilities_along_x_y_z_per_TPa": [3.32, 3.32, 5.11], "longitudinal_sound_speed_km_per_s": 5.09, "transverse_sound_speed_km_per_s": 2.7, "mean_sound_speed_km_per_s": 3.02, "debye_temperature_K": 371, "minimum_lattice_thermal_conductivity_W_per_m_K": 1.0}, "structure": {"cell": {"a": 8.758, "c": 10.312}, "sites": [["Bi", "4a", 0, 0, 0.25], ["Pd", "8h", 0.1639, 0.6639, 0], ["F", "4d", 0, 0.5, 0], ["F", "8h", 0.312, 0.812, 0], ["F", "32m", 0.0596, 0.2218, 0.367]], "relaxed_in": "r²SCAN", "starting_structure": "a calculated one from the Alexandria database"}, "ground_state": {"method": "r²SCAN", "program": "dft", "energy_above_hull_meV_per_atom": 10, "magnetic_order": "none"}, "run_times": {"this_property": ["r²SCAN relaxation in a fixed cell for the elastic constants, 5 runs (28 atoms, 75 k-points): from 10 s (2 steps) to 27 s (6 steps) on 16 vCPUs, summing to 1.8 min."]}}